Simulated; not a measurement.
{"formula": "Zn(NO3)2·2H2O", "space_group": "P2_1/c", "property": "refractive index and optical absorption", "method": {"name": "r²SCAN+rVV10 by independent particles, moved to HSE06's gap, without excitons, local fields, phonons or spin–orbit coupling", "program": "dft", "known_error": "In our tests on 54 crystals with direct gaps over 1.2 eV, it missed the refractive index measured below the gap by 3% on average, while Abbe numbers were about a quarter too high, and absorption near the edge was often only half the measured."}, "notes": ["Local fields would lower the index and the absorption most for light polarised perpendicular to its layers. In our tests on four layered semiconductors, that index less the one within the layers was 0.2 to 0.6 too high, so a large birefringence may be half the real one, and a small one many times too small or of the wrong sign.", "The nitrate ion also absorbs light near 4.1 eV, by an excitation within the ion, which a band gap leaves out (in water at 303 nm: Holliman et al., 2017, Sci. Rep. 7, 11105).", "The remaining notes are on the crystal's structure and ground state.", "The gap in r²SCAN+rVV10 is typically 20 to 30% too narrow, by our tests."], "values": {"refractive_index_at_long_wavelengths": 1.64, "electronic_permittivity": 2.68, "refractive_index_at_589_nm": 1.66, "refractive_index_at_589_nm_by_polarisation": {"along b": 1.54, "nearly perpendicular to the ab plane": 1.66, "at 3° from a": 1.77}, "birefringence_at_long_wavelengths": 0.212, "birefringence_at_589_nm": 0.225, "abbe_number": 45, "onset_of_direct_absorption_at_1_per_μm_eV": 5.71, "onset_above_band_gap_eV": 0.29, "onset_of_direct_absorption_at_10_per_μm_eV": 6.53, "direct_absorption_at_589_nm_per_μm": 0, "efficiency_of_an_ideal_solar_cell_0.5_μm_thick_by_direct_absorption_percent": 0.0}, "structure": {"cell": {"a": 5.576, "b": 5.899, "c": 8.421, "beta": 89.32}, "sites": [["Zn", "2a", 0, 0, 0], ["N", "4e", 0.2541, 0.148, 0.6979], ["H", "4e", 0.2056, 0.6665, 0.892], ["H", "4e", 0.4118, 0.7197, 0.4837], ["O", "4e", 0.0486, 0.1111, 0.7577], ["O", "4e", 0.2406, 0.7552, 0.4908], ["O", "4e", 0.266, 0.2364, 0.07], ["O", "4e", 0.4365, 0.0764, 0.7584]], "relaxed_in": "r²SCAN+rVV10", "starting_structure": "a measured one from the Crystallography Open Database"}, "ground_state": {"method": "r²SCAN+rVV10", "program": "dft", "energy_above_hull_meV_per_atom": 0, "magnetic_order": "none"}, "notes_on_the_results": {"notes": ["Every transition is moved up by 1.56 eV, which makes the least direct gap 5.45 eV, as in HSE06. The band gap in HSE06 is 5.42 eV, and without phonons nothing is absorbed between the two.", "The transition across r²SCAN+rVV10's least direct gap, at Γ, is forbidden or nearly so: its Kane energy 2|p|²/m is under 0.01 eV. The first transition at that point whose mean Kane energy is 1 eV or more lies 1.21 eV higher.", "Some polarisation reaches 1 per μm at 5.64 eV, and at 5.83 eV all of them do, a spread of 0.19 eV. The first polarisation lies along b and the last nearly perpendicular to the ab plane, 90° apart.", "Up to 12 eV, the mean ε₂, smoothed, has a peak of 5.7 at 7.1 eV.", "The onsets share the error of HSE06's gap. In our tests on crystals other than halides to which it gave 4 to 6 eV, HSE06 missed 14 measured band gaps by 0.4 eV on average, nearly always too narrow, and 28 edges of absorption by as much, either way.", "The remaining notes are on the crystal's structure and ground state.", "Its volume ends 6% smaller than in the measured structure from which it began. The calculation leaves out thermal and zero-point expansion."]}, "run_times": {"this_property": ["HSE06 single point with band energies (30 atoms, 24 k-points, bands at 5 k-points): 35 s on 16 vCPUs (Intel Xeon).", "r²SCAN+rVV10 single point with independent-particle optics, 2 runs (30 atoms, 75 k-points): 14 s (1 k-point for the optics, 45 empty bands) and 2.2 min (70 empty bands) on 16 vCPUs (AMD EPYC).", "Together these used 48 vCPU-minutes."]}}